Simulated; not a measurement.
{"formula": "ZrSn2Br8", "space_group": "C2/m", "property": "spin–orbit splittings at the band edges", "method": {"name": "r²SCAN with spin–orbit coupling", "program": "dft", "known_error": "In our tests on 11 semiconductors with no atom heavier than tellurium, r²SCAN's split-off energies were typically 5% under the measured ones (in Carrier and Wei, arXiv:cond-mat/0403409), while its gaps are usually too narrow, and its spin splittings have had only one test against measurement (Sakano et al., arXiv:1205.3005)."}, "notes": ["The bands, and so the gap, were made self-consistent with spin–orbit coupling, with no atom moved.", "The crystal has an inversion, which with time reversal keeps every level twofold, so no band's spins are split.", "Coordinates of k are in the reciprocal axes of the conventional cell.", "The remaining notes are on the crystal's structure and ground state.", "The gap of a halide in r²SCAN+rVV10 is typically 25 to 35% too narrow, by our tests."], "structure": {"cell": {"a": 12.114, "b": 9.335, "c": 6.71, "beta": 109.65}, "sites": [["Zr", "2a", 0, 0, 0], ["Sn", "4i", 0.3295, 0, 0.5179], ["Br", "4i", 0.1195, 0, 0.75], ["Br", "4i", 0.4228, 0, 0.2066], ["Br", "8j", 0.1462, 0.1979, 0.2334]], "relaxed_in": "r²SCAN+rVV10", "starting_structure": "a calculated one from the Alexandria database"}, "values": {"r²SCAN_gap_without_the_coupling_eV": 2.29, "r²SCAN_gap_with_the_coupling_eV": 2.25, "valence_top_at": "Γ", "conduction_bottom_at": "near k = (1, 0.04, −0.5)", "valence_spin_splitting_meV": 0, "valence_spin_splitting_coefficient_α_eV_Å": 0, "conduction_spin_splitting_meV": 0, "conduction_spin_splitting_coefficient_α_eV_Å": 0}, "ground_state": {"method": "r²SCAN+rVV10", "program": "dft", "energy_above_hull_meV_per_atom": 45, "magnetic_order": "none"}, "notes_on_the_results": {"notes": ["Without the coupling, neither edge is a threefold level that lies clear of the other bands, so no split-off energy is given."]}, "run_times": {"this_property": ["r²SCAN single point, 2 runs (11 atoms): 11 s (30 k-points) and 22 s (120 k-points) on 4 vCPUs (Intel Xeon).", "r²SCAN single point with band energies (11 atoms, 30 k-points, bands at 63 k-points): 13 s on 16 vCPUs (Intel Xeon).", "r²SCAN single point with band energies, 2 runs (11 atoms, 30 k-points): 11 s (bands at 33 k-points) and 22 s (bands at 30 k-points) on 4 vCPUs (Intel Xeon).", "r²SCAN+SOC single point with band energies (11 atoms, 30 k-points, with a search for the band edges over many further k-points): 18 s on 16 vCPUs (Intel Xeon).", "Together these used 13 vCPU-minutes."]}}